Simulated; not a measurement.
{"formula": "Y3Pd4Si4", "space_group": "Immm", "property": "plasma frequency and Fermi velocity", "method": {"name": "r²SCAN", "program": "The DFT code and BoltzTraP2 26.3.1", "known_error": "In our tests on 28 metals, its plasma frequencies missed the measured ones by 13% in the median and were mostly too high, most of all in the magnets Fe and FeSn, at 1.7 and 2.6 times the measured."}, "notes": ["BoltzTraP2 interpolated the bands from 1178 irreducible k-points. The sums over the Fermi surface are at 300 K, without spin–orbit coupling. The plasma frequency is Drude's, unscreened. All electrons are taken to have one mean free path λ, which isn't calculated. Correlations that make electrons heavier are left out."], "values": {"plasma_frequency_eV": 3.01, "rms_fermi_velocity_1e5_m_per_s": 3.32, "resistivity_times_mean_free_path_1e-16_ohm_m2": 20.5, "lowest_plasma_frequency_eV": 2.61, "highest_plasma_frequency_eV": 3.49, "resistivity_times_mean_free_path_along_best_axis_1e-16_ohm_m2": 16.8, "resistivity_times_mean_free_path_along_worst_axis_1e-16_ohm_m2": 24.2}, "structure": {"cell": {"a": 4.13, "b": 6.942, "c": 13.665}, "sites": [["Y", "2a", 0, 0, 0], ["Y", "4j", 0.5, 0, 0.3748], ["Pd", "8l", 0, 0.2992, 0.3245], ["Si", "4h", 0, 0.1818, 0.5], ["Si", "4i", 0, 0, 0.2192]], "relaxed_in": "r²SCAN", "starting_structure": "a calculated one from the Alexandria database"}, "ground_state": {"method": "r²SCAN", "program": "dft", "energy_above_hull_meV_per_atom": 35, "magnetic_order": "none"}, "notes_on_the_results": {"notes": ["The plasma frequency is 3.49 eV along a, 2.84 along c and 2.61 along b, with a root mean square of 3.01. On their own k-mesh, these sums have 0.56 states per eV and atom at the Fermi level.", "The resistivity times λ is 16.8 × 10⁻¹⁶ Ω m² along a, 22.2 along c and 24.2 along b, with a harmonic mean of 20.5.", "The remaining notes are on the crystal's structure and ground state.", "Another structure of this formula, one built by analogy with a form of Ce₃Pd₄Si₄, in space group Immm too but with its atoms arranged differently, lies 15 meV per atom below the crystal."]}, "run_times": {"this_property": ["r²SCAN single point with band energies, 7 runs (11 atoms, 240 k-points): from 7 s (bands at 77 k-points) to 36 s (bands at 1,178 k-points) on 16 vCPUs (Intel Xeon), summing to 2.2 min.", "BoltzTraP2, band interpolation and Boltzmann transport, 4 runs (11 atoms, 6 bands): from 3 s (188 irreducible k-points) to 11 s (1,178 irreducible k-points) on 4 vCPUs (AMD EPYC), summing to 24 s.", "Together these used 38 vCPU-minutes."]}}